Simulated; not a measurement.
{"formula": "Hf6MoPd", "space_group": "I4/mmm", "property": "optical response and colour of a metal", "method": {"name": "r²SCAN", "program": "dft", "known_error": "In our tests on 21 metals, its reflectance near 633 nm missed the measured one by 4 percentage points in the median, but by 19 to 28 in copper, TiN and AuAl₂, and in an earlier test by 38 in VN."}, "notes": ["The spectrum is that of independent particles, without local fields or spin–orbit coupling. The free electrons' damping isn't calculated, but taken as 0.1 eV. The transitions between bands are smeared by 0.1 eV, and their lifetimes, which would smooth peaks and dips, are left out.", "A reflectance is a flat surface's at normal incidence, and the colour is that of its mirror reflection in daylight. They and ε are means over polarisations. The film is free-standing and has that mean ε, and the sunlight is AM1.5G. The sphere is far smaller than the wavelength, and a value for a range is a mean over photon energy.", "The lowest plasmon is taken as the first energy at which ε₁ rises through zero with an ε₂ under 2, or under 5 if that zero is sharp. The strongest peak of energy loss can lie far higher. Over 8 eV ε₁ often grazes zero, so the plasmon can be many eV wide, and another zero could have counted. Its energy hasn't been tested against measurement."], "values": {"unscreened_plasma_energy_of_free_electrons_eV": 3.48, "least_unscreened_plasma_energy_over_polarisations_eV": 2.74, "polarisation_of_plasmon_and_onset": "across c", "lowest_plasmon_eV": 16.85, "interband_onset_eV": null, "reflectance_percent": {"450 nm": 54, "550 nm": 54, "633 nm": 54, "650 nm": 55}, "permittivity_at_633_nm": {"ε1": 0.2, "ε2": 21}, "interband_ε2": {"0.5 eV": 99, "0.75 eV": 59, "1 eV": 37, "1.25 eV": 26, "1.5 eV": 22, "2 eV": 21, "3 eV": 15, "5 eV": 9.4}, "colour_CIELAB": {"L*": 78, "a*": 1, "b*": 1, "C*": 1}, "sunlight_absorbed_by_an_opaque_piece_percent": 40, "daylight_through_a_10_nm_film_percent": 22, "width_of_hyperbolic_range_eV": 0.0, "absorption_of_a_small_sphere_in_water_um2_per_um3": {"400 to 700 nm": 14, "700 to 1350 nm": 5.4}, "mean_interband_ε2_from_800_to_2500_nm": 44}, "structure": {"cell": {"a": 4.651, "c": 14.865}, "sites": [["Hf", "4e", 0, 0, 0.2446], ["Hf", "8g", 0, 0.5, 0.1104], ["Mo", "2a", 0, 0, 0], ["Pd", "2b", 0, 0, 0.5]], "relaxed_in": "r²SCAN", "starting_structure": "a calculated one from the Alexandria database"}, "ground_state": {"method": "r²SCAN", "program": "dft", "energy_above_hull_meV_per_atom": 80, "magnetic_order": "none"}, "notes_on_the_results": {"notes": ["The free electrons' plasma energy is 3.48 eV (3.8 across c and 2.7 along c). The plasmon is given for light polarised across c, where the crystal conducts best. That polarisation's ε₁ first rises through zero at 1.78 eV, but with an ε₂ of 20 that is too damped to count as a plasmon. The lowest zero that is sharp, or has little loss, is the plasmon at 16.85 eV.", "For light polarised across c, the ε₂ of the transitions between bands is already over 1 at 0.3 eV, the lowest energy that is looked at, so no onset is given. A clear window, in which it stays under 1 just above the plasmon, is looked for only where the plasmon lies under 5 eV.", "At 633 nm, by axis, ε is 1.8 + 20i across c and −3.0 + 23i along c. Depending on the polarisation, it reflects 53% across c and 58% along c, a contrast of 6 points by the unrounded values.", "The absorption of a small sphere of it in water has no strong, clear peak between 0.5 and 5 eV, but rises to 56 μm² per μm³ by 5 eV. The sphere's plasmon needs ε₁ near −3.5 and a small ε₂.", "From 1.78 eV to 2.42 eV, ε₁ is negative for one polarisation and positive for another, and that is the widest of several such stretches. But to count as hyperbolic it has to be larger in size than ε₂ in both, and no such range is 0.05 eV wide. Within that stretch it comes nearest at 2.00 eV, where ε is 1.9 + 21i across c and −3.3 + 22i along c."]}, "run_times": {"this_property": ["r²SCAN single point with independent-particle optics (8 atoms, 400 k-points, 200-point k-mesh for the optics, 183 bands, k·p interpolation between the k-points): 2.4 min on 4 vCPUs (Intel Xeon)."]}}